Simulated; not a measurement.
{"formula": "Cs2CO3", "space_group": "P6_3/mmc", "property": "band gap under pressure", "method": {"name": "r²SCAN, from cells of slightly less and more volume with the shape and atoms relaxed, at 0 K", "program": "dft", "known_error": "In our tests of r²SCAN on nine mostly stiff crystals without moments, the gap's dE/d ln V was on average 1.0 eV from the measured one and its dE/dP 7 meV per GPa, though a soft crystal's error per GPa can be many times that."}, "notes": ["The remaining notes are on the crystal's structure and ground state.", "The gap in r²SCAN is typically 20 to 30% too narrow, by our tests."], "caution": "Some of these results are doubtful; see the notes after them.", "values": {"gap_slope_with_pressure_meV_per_GPa": 222, "gap_slope_with_log_volume_eV": -5.25, "least_direct_gap_slope_with_log_volume_eV": -5.25, "hydrostatic_bulk_modulus_GPa": 23.7}, "structure": {"cell": {"a": 6.298, "c": 7.525}, "sites": [["Cs", "2a", 0, 0, 0], ["Cs", "2c", "1/3", "2/3", 0.25], ["C", "2d", "1/3", "2/3", 0.75], ["O", "6h", 0.7852, 0.5704, 0.25]], "relaxed_in": "r²SCAN", "starting_structure": "a calculated one from the Materials Cloud three-dimensional crystals database, as copied in the data set Massive Atomic Diversity"}, "ground_state": {"method": "r²SCAN", "program": "dft", "energy_above_hull_meV_per_atom": 14, "band_gap_eV": 3.8, "magnetic_order": "none"}, "notes_on_the_results": {"notes": ["With 2% less and more volume (steps of 0.02 in ln V), and the shape and atoms relaxed, the pressure changes by +0.51 and −0.44 GPa, which is a bulk modulus of 23.7 GPa. Each 1% of volume changes a by 0.07% and c by 0.86%.", "The r²SCAN gap changes by +106 meV when squeezed and by −104 meV when stretched, so dE/d ln V is −5.25 eV and dE/dP is 221.9 meV per GPa.", "The gap stays direct, so the least direct gap has nearly the same slope.", "In this method a strain lowers the structure's energy, so it is mechanically unstable, and these results are for it with its symmetry kept.", "The remaining notes are on the crystal's structure and ground state.", "The crystal lies 14 meV per atom above another structure of this formula, one from the Materials Project in space group P2_1/c."]}, "run_times": {"this_property": ["r²SCAN relaxation in a fixed cell, 5 runs (12 atoms, 180 k-points): from 5 s (1 step) to 9 s (3 steps) on 16 vCPUs (AMD EPYC), summing to 30 s.", "r²SCAN single point with band energies, 3 runs (12 atoms, 48 k-points, bands at 30 k-points): 6 s each on 4 vCPUs (AMD EPYC), summing to 18 s.", "Together these used 9.2 vCPU-minutes."]}}